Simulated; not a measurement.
{"formula": "Sc2Pd2In", "space_group": "P4/mbm", "property": "Bader charges", "method": {"name": "r²SCAN, with Bader's analysis of the density", "program": "our DFT code", "known_error": "In our tests on over 100 crystals, our DFT code's and VASP's mean charges of an element differed by 0.01 e in the median, and by about 0.3 e at most, in perchlorates, where our DFT code's match a calculation with all the electrons."}, "notes": ["A Bader charge is not an oxidation state: in a salt it's usually smaller, and in an alloy it also counts how the atoms share the space.", "Our own script averages the atoms' charges, and gives any maximum of the density on a bond between two like atoms of a non-metal or metalloid to those atoms.", "Electrons between the atoms, as in an electride, count as an atom's unless the density has a maximum there."], "structure": {"cell": {"a": 7.518, "c": 3.359}, "sites": [["Sc", "4g", 0.17, 0.67, 0], ["Pd", "4h", 0.3704, 0.8704, 0.5], ["In", "2b", 0, 0, 0.5]], "relaxed_in": "r²SCAN", "starting_structure": "a calculated one from the Alexandria database"}, "values": {"mean_charges_e": {"Sc": 1.6, "Pd": -1.41, "In": -0.38}, "mean_basin_volumes_Å3": {"Sc": 11.1, "Pd": 23.8, "In": 25.1}}, "ground_state": {"method": "r²SCAN", "program": "our DFT code", "energy_above_hull_meV_per_atom": 0, "magnetic_order": "none"}, "run_times": {"this_property": ["Our DFT code, r²SCAN single point with Bader charges (10 atoms, 450 k-points): 16 s on 4 vCPUs (AMD EPYC)."]}}